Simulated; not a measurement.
{"formula": "Ca2LaRh2", "space_group": "Immm", "property": "Bader charges", "method": {"name": "r²SCAN, with Bader's analysis of the density", "program": "our DFT code", "known_error": "In our tests on over 100 crystals, our DFT code's and VASP's mean charges of an element differed by 0.01 e in the median, and by about 0.3 e at most, in perchlorates, where our DFT code's match a calculation with all the electrons."}, "notes": ["A Bader charge is not an oxidation state: in a salt it's usually smaller, and in an alloy it also counts how the atoms share the space.", "Our own script averages the atoms' charges, and gives any maximum of the density on a bond between two like atoms of a non-metal or metalloid to those atoms.", "Electrons between the atoms, as in an electride, count as an atom's unless the density has a maximum there."], "values": {"mean_charges_e": {"Ca": 1.29, "La": 0.94, "Rh": -1.76}, "mean_basin_volumes_Å3": {"Ca": 15.4, "La": 25.4, "Rh": 33.9}}, "structure": {"cell": {"a": 4.238, "b": 6.169, "c": 9.49}, "sites": [["Ca", "4i", 0, 0, 0.308], ["La", "2b", 0, 0.5, 0.5], ["Rh", "4g", 0, 0.2801, 0]], "relaxed_in": "r²SCAN", "starting_structure": "a calculated one from the Alexandria database"}, "ground_state": {"method": "r²SCAN", "program": "our DFT code", "energy_above_hull_meV_per_atom": 37, "magnetic_order": "none"}, "run_times": {"this_property": ["Our DFT code, r²SCAN single point with Bader charges (5 atoms, 768 k-points): 21 s on 4 vCPUs (AMD EPYC)."]}}